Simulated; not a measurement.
{"formula": "SrIn2S4", "space_group": "Cccm", "property": "band gap", "method": {"name": "HSE06, without phonons or spin–orbit coupling, but for the values that name the coupling", "program": "dft", "known_error": "In our tests on 150 semiconductors to which it gave 1 to 4 eV, HSE06 missed the measured gap by 0.3 eV on average, and was up to about 1 eV too narrow in ionic ones."}, "notes": ["HSE06's band edges were sought on its k-mesh, at points where the ground state's bands lie at or near their edges, and where its own levels pointed to a narrower gap. So a place that symmetry doesn't fix is usually taken from those bands, and is only rough.", "Coordinates of k are in the reciprocal axes of the conventional cell."], "structure": {"cell": {"a": 6.543, "b": 10.41, "c": 10.543}, "sites": [["Sr", "4a", 0, 0, 0.25], ["In", "8l", 0.0034, 0.2772, 0], ["S", "8k", 0.25, 0.25, 0.1774], ["S", "8l", 0.2176, 0.9262, 0]], "relaxed_in": "r²SCAN+rVV10", "starting_structure": "a calculated one from the Open Quantum Materials Database"}, "values": {"band_gap_eV": 3.26, "gap_type": "indirect", "valence_top_at": "near k = (0, 0, 0.33)", "conduction_bottom_at": "Γ", "least_direct_gap_eV": 3.31, "least_direct_gap_at": "Γ", "band_gap_with_spin_orbit_eV": 3.26}, "ground_state": {"method": "r²SCAN+rVV10", "program": "dft", "energy_above_hull_meV_per_atom": 16, "band_gap_eV": 2.7, "magnetic_order": "none"}, "notes_on_the_results": {"notes": ["At their nearest, the two edges' k-points lie 0.20 Å⁻¹ apart.", "Spin–orbit coupling doesn't change the gap in r²SCAN on this structure, and so is taken not to change HSE06's.", "The remaining notes are on the crystal's structure and ground state.", "The crystal lies 16 meV per atom above another structure of this formula, a measured one (COD 8104369) in space group Fddd."]}, "run_times": {"this_property": ["HSE06 single point with band energies (14 atoms, 32 k-points, bands at 2 k-points): 27 s on 16 vCPUs (AMD EPYC).", "r²SCAN single point, 2 runs (14 atoms): 11 s (32 k-points) and 15 s (108 k-points) on 4 vCPUs (AMD EPYC).", "r²SCAN single point with band energies (14 atoms, 32 k-points, bands at 55 k-points): 10 s on 16 vCPUs (AMD EPYC).", "r²SCAN single point with band energies (14 atoms, 32 k-points, bands at 23 k-points): 17 s on 4 vCPUs (AMD EPYC).", "r²SCAN+SOC single point with band energies (14 atoms, 32 k-points, with a search for the band edges over many further k-points): 13 s on 16 vCPUs (AMD EPYC).", "Together these used 16 vCPU-minutes.", "Of these, the runs added for a study of the band edges with spin–orbit coupling (methods run: r²SCAN, r²SCAN+SOC) used 9.0 vCPU-minutes.", "A calculation may also rest on runs that weren't added for it."]}}